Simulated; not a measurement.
{"formula": "SrAl2Sb2O7", "space_group": "R32", "property": "point defect", "of": {"defect": "Si on Al's site"}, "method": {"name": "HSE06 supercell at one k-point, with the atoms held where r²SCAN left them after a search in PBEsol, and corrected for its size", "program": "VASP 6.6.1, with our DFT code for the band gap and the permittivities, and pydefect 0.10.1 for the correction"}, "notes": ["Charges from +1 to −1 were calculated, in a supercell of 48 atoms whose images lie 9.9 Å apart. There, at one mean-value k-point, away from Γ, VASP relaxed nine defect structures with PBEsol, and then, with r²SCAN, the best at each charge that the defect held. A relaxation stops, often at its first step in the second functional, once it is predicted to gain under 4 meV more in the first or 8 meV in the second, and that gain is counted. One that runs out of steps may have up to 50 meV left. The size correction (after Kumagai and Oba) uses a static permittivity of 6.0 to 8.8 by axis.", "VASP then ran HSE06 on three of the defect's structures and on the perfect cell, with the atoms held. Those are the states that were stable in r²SCAN or might become so, and the hybrid hasn't tested any other charge. The valence-band top is the perfect cell's highest level, moved by r²SCAN's step from its k-point to the true top, and the gap of 4.4 eV is HSE06's by our DFT code. These values leave out spin–orbit coupling, which hardly changes the ground state's gap.", "Only the nearest neighbours are listed, so longer bonds may be left out.", "The remaining notes are on the crystal's structure and ground state.", "The gap in r²SCAN is typically 20 to 30% too narrow, by our tests."], "caution": "Some of these results are doubtful; see the notes after them.", "structure": {"cell": {"a": 5.36, "c": 23.355}, "sites": [["Sr", "3a", 0, 0, 0], ["Al", "6c", 0, 0, 0.4263], ["Sb", "6c", 0, 0, 0.2214], ["O", "3b", 0, 0, 0.5], ["O", "18f", -0.0002, 0.613, 0.0672]], "relaxed_in": "r²SCAN", "starting_structure": "a calculated one, made by putting other elements into a structure from the Materials Project or the Crystallography Open Database and relaxing it with the learned potential PET-OMat"}, "values": {"host_band_gap_eV": 4.38, "stable_charges": null, "transition_levels": [{"charges": "+1/0", "above_valence_band_eV": null, "below_conduction_band_eV": null}, {"charges": "0/-1", "above_valence_band_eV": null, "below_conduction_band_eV": null}]}, "ground_state": {"method": "r²SCAN", "program": "our DFT code", "energy_above_hull_meV_per_atom": 25, "magnetic_order": "none"}, "notes_on_the_results": {"notes": ["As the Fermi level rises through the gap, the defect's charge seems to go from +1 to 0, then −1. (+1/0) isn't settled: at a charge of 0, the study in r²SCAN, with self-interaction taken out, traps its electron, and the hybrid binds it less than that study does, and by under 0.6 eV if at all, on a structure from that study. Whatever that state's energy, the charges +1 and −1 cross 3.90 eV above the valence-band top and 0.48 eV below the conduction-band bottom, so the donor level is at least that deep. (0/−1) isn't settled: at a charge of 0, the study in r²SCAN, with self-interaction taken out, traps its electron, and the hybrid binds it less than that study does, and by under 0.6 eV if at all, on a structure from that study. The charge of −1 may not be stable at all, since the state at a charge of 0 may lie lower.", "Counting from the valence-band top, the study from r²SCAN's energies, in the same gap, has (+1/0) at 3.20 eV; (0/−1) unsettled at 4.34 eV. That study's energy at a charge of 0 isn't plain r²SCAN's, whose self-interaction tends to spread a carrier. The trapped electron's energy is taken from its orbital, as calculated in the same structure without that carrier. Not all of that study's levels are settled.", "At a charge of +1, it has 4 O at 1.61 to 1.65 Å, where Al had 4 O at 1.72 to 1.77 Å. At a charge of −1, it has 4 O at 1.58 to 1.68 Å, where Al had 4 O at 1.72 to 1.77 Å.", "With self-interaction taken out, the study in r²SCAN traps an electron 1.18 eV from the conduction-band bottom, at a charge of 0. Methods can differ by half an eV or more on such a carrier, even on one structure.", "These further numbers aren't settled. A state at a charge of 0 isn't counted, since a carrier is bound less than in r²SCAN with its self-interaction taken out. If it is counted, then by HSE06's own states, at +1, 0 and −1, (+1/0) lies 0.48 eV below the conduction-band bottom, and (0/−1) lies 0.47 eV below the conduction-band bottom.", "HSE06 often makes so wide a gap too narrow, by a few tenths of an eV or, in the widest, by over 2 eV, so levels may lie further from one edge or both than is given, and one just inside the true gap may be missed."], "on_the_method": {"known_error": "Twenty donors' levels were 0.13 eV from measured ones on average, but the eight deeper than 0.1 eV were 0.3 off and the worst 1.2."}}, "run_times": {"this_property": ["Our DFT code, r²SCAN single point (12 atoms, 49 k-points): 4 s on 4 vCPUs (AMD EPYC).", "Our DFT code, HSE06 single point (12 atoms, 36 k-points): 21 s on 16 vCPUs (AMD EPYC).", "Our DFT code, r²SCAN single point with band energies (12 atoms, 108 k-points, bands at 4 k-points): 11 s on 4 vCPUs (AMD EPYC).", "Our DFT code, r²SCAN DFPT Γ-point phonons, permittivity and Born charges with their ground state (12 atoms, 49 k-points, further k-points of its own for the field's response): 29 s on 16 vCPUs (AMD EPYC).", "pydefect, finite-size charge corrections, 14 runs: 2 to 3 s each on 4 vCPUs, summing to 30 s.", "Its runs, timed or not, include those on the perfect crystal, and the semilocal search for the defect's structures."]}}